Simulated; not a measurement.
{"formula": "LaIrC2", "space_group": "Amm2", "property": "optical response and colour of a metal", "method": {"name": "r²SCAN", "program": "dft", "known_error": "In our tests on 21 metals, its reflectance near 633 nm missed the measured one by 4 percentage points in the median, but by 19 to 28 in copper, TiN and AuAl₂, and in an earlier test by 38 in VN."}, "notes": ["The spectrum is that of independent particles, without local fields or spin–orbit coupling. The free electrons' damping isn't calculated, but taken as 0.1 eV. The transitions between bands are smeared by 0.1 eV, and their lifetimes, which would smooth peaks and dips, are left out.", "A reflectance is a flat surface's at normal incidence, and the colour is that of its mirror reflection in daylight. They and ε are means over polarisations. The film is free-standing and has that mean ε, and the sunlight is AM1.5G. The sphere is far smaller than the wavelength, and a value for a range is a mean over photon energy.", "r²SCAN misplaces the f levels of La, so the transitions from or to them are unreliable.", "The lowest plasmon is taken as the first energy at which ε₁ rises through zero with an ε₂ under 2, or under 5 if that zero is sharp. The strongest peak of energy loss can lie far higher. Over 8 eV ε₁ often grazes zero, so the plasmon can be many eV wide, and another zero could have counted. Its energy hasn't been tested against measurement."], "caution": "The crystal's structure or ground state is in some doubt; see the notes after the results.", "values": {"unscreened_plasma_energy_of_free_electrons_eV": 1.83, "least_unscreened_plasma_energy_over_polarisations_eV": 1.7, "polarisation_of_plasmon_and_onset": "along b", "lowest_plasmon_eV": 13.72, "interband_onset_eV": null, "reflectance_percent": {"450 nm": 40, "550 nm": 43, "633 nm": 47, "650 nm": 47}, "permittivity_at_633_nm": {"ε1": 11, "ε2": 17}, "interband_ε2": {"0.5 eV": 1.3, "0.75 eV": 1.1, "1 eV": 2.4, "1.25 eV": 7.2, "1.5 eV": 10, "2 eV": 17, "3 eV": 11, "5 eV": 7.0}, "colour_CIELAB": {"L*": 72, "a*": 2, "b*": 5, "C*": 5}, "sunlight_absorbed_by_an_opaque_piece_percent": 59, "daylight_through_a_10_nm_film_percent": 31, "width_of_hyperbolic_range_eV": 0.0, "absorption_of_a_small_sphere_in_water_um2_per_um3": {"400 to 700 nm": 12, "700 to 1350 nm": 2.1}, "mean_interband_ε2_from_800_to_2500_nm": 4.4}, "structure": {"cell": {"a": 3.924, "b": 4.663, "c": 6.646}, "sites": [["La", "2a", 0, 0, 0], ["Ir", "2b", 0.5, 0, 0.381], ["C", "4e", 0.5, 0.1465, 0.6849]], "relaxed_in": "r²SCAN", "starting_structure": "a guess, made by putting other elements into a structure that a learned potential had relaxed, and scaling its cell"}, "ground_state": {"method": "r²SCAN", "program": "dft", "energy_above_hull_meV_per_atom": 46, "magnetic_order": "none"}, "notes_on_the_results": {"notes": ["The free electrons' plasma energy is 1.83 eV (1.8 along a, 2.0 along b and 1.7 along c). The plasmon is given for light polarised along b, where the crystal conducts best. That polarisation's ε₁ first rises through zero at 0.48 eV, but with an ε₂ of 5.3 that is too damped to count as a plasmon. The lowest zero that is sharp, or has little loss, is the plasmon at 13.72 eV.", "Up to 8 eV, the mean ε₂ of the transitions between bands has local peaks of 17 at 1.9 eV and 9.0 at 6.4 eV. For light polarised along b, the ε₂ of the transitions between bands is already over 1 at 0.3 eV, the lowest energy that is looked at, so no onset is given. A clear window, in which it stays under 1 just above the plasmon, is looked for only where the plasmon lies under 5 eV.", "At 633 nm, depending on the polarisation, it reflects 51% along a, 44% along b and 47% along c, a contrast of 7 points.", "The absorption of a small sphere of it in water has no strong, clear peak between 0.5 and 5 eV, but rises to 41 μm² per μm³ by 5 eV. The sphere's plasmon needs ε₁ near −3.5 and a small ε₂.", "From 6.16 eV to 8 eV, the highest that is looked at, ε₁ is negative for one polarisation and positive for another, and that is the widest of several such stretches. But to count as hyperbolic it has to be larger in size than ε₂ in both, and no such range is 0.05 eV wide. Within that stretch it comes nearest at 7.11 eV, where ε is 1.3 + 5.3i along a, −1.7 + 6.4i along b and −1.5 + 6.5i along c.", "The remaining notes are on the crystal's structure and ground state.", "Another structure of this formula, one built by analogy with a form of LaCoC₂, in space group Cc, lies 33 meV per atom below the crystal."]}, "run_times": {"this_property": ["r²SCAN single point with independent-particle optics (4 atoms, 1,152 k-points, 288-point k-mesh for the optics, 56 bands, k·p interpolation between the k-points): 42 s on 4 vCPUs (Intel Xeon)."]}}